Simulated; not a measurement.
{"formula": "RbGeVTe3", "space_group": "P2_1/m", "property": "magnetocrystalline anisotropy and orbital moments", "method": {"name": "r²SCAN with spin–orbit coupling, in the projected form, by second variation", "program": "dft", "known_error": "Our tests hardly cover such a crystal, and so don't give its error. r²SCAN has no unique form for spins that can tilt. On 60 random magnets with small cells, in the DFT code but with older PAW data and coarser k-meshes, the spin–orbit part in its multicollinear form, which we trust less, differed from the projected form's by a median of 21%, and had the other sign for 6. In the projected form, second variation came within 10% of self-consistent runs for 56 of the 58 of those that had both."}, "notes": ["These values belong to the calculated collinear order, which may well not be the real one, and another order would have others.", "The anisotropy is for 0 K, and includes the dipolar energy. We haven't tested the orbital moments against measurements.", "An element's sites are numbered as they come in the structure.", "The remaining notes are on the crystal's structure and ground state.", "r²SCAN+rVV10 can choose the wrong magnetic order, or give one to a crystal that really has none."], "caution": "Some of these results are doubtful; see the notes after them.", "structure": {"cell": {"a": 9.137, "b": 4.067, "c": 11.12, "beta": 113.21}, "sites": [["Rb", "2e", 0.0656, 0.25, 0.2776], ["Ge", "2e", 0.4323, 0.25, 0.5493], ["V", "2e", 0.5243, 0.25, 0.1319], ["Te", "2e", 0.2864, 0.25, 0.8978], ["Te", "2e", 0.6404, 0.25, 0.7943], ["Te", "2e", 0.7484, 0.25, 0.4063]], "relaxed_in": "r²SCAN+rVV10", "starting_structure": "a calculated one from the Alexandria database"}, "values": {"anisotropy_constant_MJ_per_m3": 0.012, "anisotropy_energy_meV_per_magnetic_atom": 0.015, "hard_axis": "[1 0 0.35]", "direction_is_clear_of_the_known_error": false, "spin_magnetisation_T": 0.12, "orbital_moments_μB": {"spins along b": {"V": -0.009, "Te1": 0.029, "Te2": 0.007, "Te3": 0.01}, "spins along [−0.04 0 1]": {"V": -0.004, "Te1": 0.017, "Te2": 0.012, "Te3": 0.004}}}, "ground_state": {"method": "r²SCAN+rVV10", "program": "dft", "energy_above_hull_meV_per_atom": 42, "magnetic_order": "ferromagnetic", "kind_of_order_is_decided_in_this_method": false}, "notes_on_the_results": {"notes": ["These values may be far off, even in sign, since it is an insulator whose V has 1 of one spin's d orbitals, and none of the other's, over 80% full.", "Spin–orbit coupling is added to the collinear state by second variation. In r²SCAN the spin moments within atomic spheres are V 2.08, Te1 −0.15, Te2 −0.07, Te3 −0.05 μB. Without spin–orbit coupling, and on a rough k-mesh, the gap is about 0.3 eV.", "The easiest direction comes out as b. Spins along [−0.04 0 1] cost 0.01 meV per magnetic atom more, and along [1 0 0.35], the hardest, 4.88. The barrier between the first two is K = 0.01 MJ/m³. K is less than semilocal functionals usually miss by in an insulator, so which direction is easier isn't settled.", "In meV per magnetic atom, the energy along [−0.04 0 1] less that along b is made of +0.0083 from spin–orbit coupling in second variation and +0.0063 from the dipolar fields between the atoms (without a sample's shape). Half the change in each element's spin–orbit energy is Rb −0.0004, Ge −0.0180, V −0.0394, Te +0.0699. That splits what two elements cause together equally between them, and would add up to the first part if second order were exact.", "Orbital moments are means over a site's atoms, projected on orthogonalised (Löwdin) atomic orbitals, in second variation, and positive where parallel to the atom's spin.", "The anisotropy field 2|K|/M would be 0.252 T and the hardness 1.01, but no field, magnetic hardness or energy product is given as a value, since K's sign isn't settled.", "The elements' parts nearly cancel, so second variation may be far off a self-consistent result.", "The dipolar part is summed over the spin density of the run without spin–orbit coupling. It leaves out each atom's field on itself, taking an atom to be all the points that lie nearest to it. With touching spheres as the atoms, it would be +0.0055 meV per magnetic atom, in place of +0.0063.", "In its projected form, r²SCAN sees the spin density only along the direction that is being tested, so a tilt of the spins away from that direction has no exchange field.", "The finest k-mesh has 384 points, with a smearing of 0.05 eV. The directions are compared by their free energies at that smearing. The PAW data and the cutoff, of 429 eV, are the defaults of the DFT code.", "The remaining notes are on the crystal's structure and ground state.", "The magnetic order is undecided, since the lowest states are too close to rank with confidence.", "Calculated moments can open a gap as narrow as this crystal's in one that is really a metal, as r²SCAN's do in TaSe₂, though a real gap may also be wider."]}, "run_times": {"this_property": ["r²SCAN single point (12 atoms, 48 k-points, spin-polarised): 44 s on 4 vCPUs (Intel Xeon).", "NumPy and SciPy, dipolar sum over the spin density: 15 s on 4 vCPUs (Intel Xeon).", "r²SCAN single point with force-theorem magnetic anisotropy, continued from the converged state, 2 runs (12 atoms, 48 k-points, spin-polarised): 2.0 min and 6.3 min (384-point k-mesh for the non-self-consistent bands) on 4 vCPUs (Intel Xeon).", "Together these used 37 vCPU-minutes."]}}